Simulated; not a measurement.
{"formula": "Ba2CrF6", "space_group": "Cmce", "property": "effective masses", "method": {"name": "r²SCAN+U without spin–orbit coupling or phonons, as the bare bands' conductivity masses, averaged over each edge's carriers at 300 K", "program": "The DFT code and BoltzTraP2 26.3.1"}, "notes": ["A carrier's mass is the harmonic mean over directions.", "The distance to the next band is the least at one k-point, among the states within 0.1 eV of the edge.", "A density-of-states mass is that of one band with both spins which would hold as many carriers.", "The moments are held in their order, which a real crystal may have lost at 300 K. Another order, even of nearly the same energy, can halve or double a heavy mass.", "Values are capped at 50 mₑ. A heavier mass is only rough, and the interpolation's noise can make it far too light.", "These masses can depend strongly on the U, and with the same U two codes differed by a quarter in one of our tests. Real carriers in such a crystal may hop as small polarons, which are left out.", "Coordinates of k are in the reciprocal axes of the conventional cell.", "The remaining notes are on the crystal's structure and ground state.", "In our tests on five chlorides and bromides, the gap in r²SCAN with a U was up to 1.5 eV too narrow. We have tested no fluoride, whose gap may be several eV too narrow.", "r²SCAN+U can choose the wrong magnetic order, or give one to a crystal that really has none."], "caution": "Some of these results are doubtful; see the notes after them.", "structure": {"cell": {"a": 15.962, "b": 5.915, "c": 5.991}, "sites": [["Ba", "8d", 0.3468, 0, 0], ["Cr", "4a", 0, 0, 0], ["F", "8d", 0.1224, 0, 0], ["F", "8e", 0.25, 0.2481, 0.25], ["F", "8f", 0, 0.199, 0.6483]], "relaxed_in": "r²SCAN+U (U = 1 eV on Cr)", "starting_structure": "a calculated one from the Alexandria database"}, "values": {"electron_mass_mₑ": 8.1, "electron_masses_by_direction_mₑ": {"along b": 6.6, "along c": 7.4, "along a": 12}, "electron_density_of_states_mass_mₑ": 5.8, "effective_density_of_conduction_states_at_300_K_per_cm3": 3.5e+20, "conduction_bottom_at": "near k = (1, 0, 0.29)", "distance_to_the_next_conduction_band_of_its_spin_eV": 0.0, "distance_to_the_conduction_bottom_of_the_other_spin_eV": 0.5, "hole_mass_mₑ": 8.5, "hole_masses_by_direction_mₑ": {"along b": 5.3, "along c": 6.3, "along a": "over 50"}, "hole_density_of_states_mass_mₑ": 8.2, "effective_density_of_valence_states_at_300_K_per_cm3": 5.8e+20, "valence_top_at": "near k = (0, 0, 0.2)", "distance_to_the_next_valence_band_of_its_spin_eV": 0.11, "distance_to_the_valence_top_of_the_other_spin_eV": "over 3"}, "ground_state": {"method": "r²SCAN+U", "program": "dft", "energy_above_hull_meV_per_atom": 34, "magnetic_order": "ferromagnetic", "kind_of_order_is_decided_in_this_method": false}, "notes_on_the_results": {"notes": ["Holes, whose edge lies at a point near k = (0, 0, 0.2): 5.26 mₑ along b, 6.27 along c and 250 along a, with a harmonic mean of 8.48. Their density-of-states mass, that of one band with both spins which would hold as many carriers as all their valleys do, is 8.16 mₑ. At the edge's own wavevector, the next band of its spin lies 0.38 eV lower. Among the states within 0.1 eV of the edge, that vertical distance falls to about 0.11 eV. The other spin's edge lies about 4.56 eV lower.", "HSE06 puts the conduction bottom at Γ, so the electrons' masses may differ from these.", "HSE06 puts the valence top at Γ, so the holes' masses may differ from these.", "The remaining notes are on the crystal's structure and ground state.", "The lowest calculated mixture of competing phases rests on the fitted energy of Cr, with which that metal's compounds are usually off by 0.1 eV for each of its atoms, and seldom by over 0.3. Alloys and other metal-rich compounds of Cr are left out in r²SCAN+U, and one of them might lower the mixture.", "The magnetic order is undecided, since the lowest states are too close to rank with confidence."], "on_the_method": {"known_error": "We have no test on magnets or on bands as narrow as its electrons' and holes', whose masses depend strongly on the functional and the U, and whose real carriers often hop as small polarons."}}, "run_times": {"this_property": ["r²SCAN+U single point with band energies, 7 runs (18 atoms, 160 k-points, spin-polarised): from 17 s (bands at 1 k-point) to 71 s (bands at 152 k-points) on 16 vCPUs, summing to 4.5 min.", "BoltzTraP2, band interpolation and Boltzmann transport (18 atoms, 4 bands, 431 irreducible k-points): 10 s on 4 vCPUs (AMD EPYC).", "Together these used 72 vCPU-minutes."]}}